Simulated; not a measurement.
{"formula": "Cs2Cu3TiF12", "space_group": "P2_1/c", "property": "lattice thermal conductivity", "of": {"temperature_K": 300}, "method": {"name": "the phonons' Boltzmann equation with three-phonon, four-phonon and isotope scattering but none by spins, and wave-like tunnelling between branches, on forces from r²SCAN", "program": "The DFT code, phono3py 4.13 and FourPhonon 1.3, with our own scripts for the force constants", "known_error": "In our tests near 300 K, some in PBEsol, crystals that were too anharmonic for this method or had imaginary modes came out at 0.3 to 4 times the measured value."}, "notes": ["The crystal is taken as perfectly ordered, and any mixing of its elements on one kind of site, as in a solid solution, would usually lower the conductivity, and greatly if their masses differ widely.", "The forces are those of the antiferromagnetic state that was calculated, at 0 K. Heat that the spins carry is left out, and so is their scattering of phonons. That scattering would lower the lattice's part, above all where the spins are disordered. In our test at 300 K, MnF₂, MnO and MnTe, and NiO and Fe₂O₃ with a U, came out at 0.7 to 1.4 times their measured conductivities, but Cr₂O₃ at 3.4 times.", "Wavevectors q are in the reciprocal axes of the conventional cell.", "The remaining notes are on the crystal's structure and ground state.", "r²SCAN can choose the wrong magnetic order, or give one to a crystal that really has none."], "caution": "Some of these results are doubtful; see the notes after them.", "values": {"conductivity_W_per_m_K": null}, "structure": {"cell": {"a": 7.812, "b": 7.022, "c": 12.178, "beta": 121.83}, "sites": [["Cs", "4e", 0.3418, 0.0033, 0.6154], ["Cu", "2a", 0, 0, 0], ["Cu", "4e", 0.0116, 0.2257, 0.2576], ["Ti", "2b", 0.5, 0, 0], ["F", "4e", 0.0316, 0.7133, 0.6062], ["F", "4e", 0.0615, 0.529, 0.8186], ["F", "4e", 0.0974, 0.1718, 0.141], ["F", "4e", 0.3346, 0.5452, 0.5661], ["F", "4e", 0.3341, 0.6523, 0.3558], ["F", "4e", 0.3525, 0.218, 0.9122]], "relaxed_in": "r²SCAN", "starting_structure": "a calculated one from the Materials Project"}, "ground_state": {"method": "r²SCAN", "program": "dft", "energy_above_hull_meV_per_atom": 0, "magnetic_order": "antiferromagnetic"}, "notes_on_the_results": {"notes": ["The conductivity isn't settled, since at 300 K the calculated widths of its phonons are on average 8.3% of their frequencies, and we trust this perturbation theory only up to 8%. Without four-phonon scattering, whose calculated rates are unsure once they are so high, the mean width would be 5.4%. The fitted force constants give no imaginary phonon.", "The solution itself came to 0.81 W/(m K), as a mean over directions. That and the figures below may be far off, and count as no values. In our tests, crystals that were too anharmonic mostly came out at 0.4 to 0.9 times their measured conductivities, but CuI at 4 times. The force constants were fitted to the forces in 70 randomly displaced supercells, with Born charges found by perturbation theory with PBEsol+U, on the crystal as relaxed in that, with a U of 7 eV on Cu.", "By direction, the solution came to 0.70 W/(m K) along a, 0.94 along b and 0.91 along c, and its principal values are 0.58, 0.92 and 0.94. The lowest lies 4° from the normal to b and c.", "The heat capacity is 2.26 MJ/(m³ K). In displacements as large as classical thermal motion's, the cubic forces are 22% of the harmonic ones. The strongest bonds set that figure, which says little of a loosely held atom. Over all the modes, most of which carry little heat, the phonons' widths are on average 8.3% of their frequencies, and would be 5.4% without four-phonon scattering. Four-phonon collisions make 21% of the scattering of those that carry the heat.", "Half of the heat is carried by phonons below 124 cm⁻¹, and nine tenths below 491, in a spectrum that reaches 628. Half is carried by free paths of over 0.88 nm, in modes that hold 5.2% of the heat capacity. Half is carried by phonons that are faster than 1.7 km/s, and half by those that live longer than 0.52 ps. These medians follow whichever modes still carry the heat, so more scattering can raise them.", "By frequency, in steps of 100 cm⁻¹ from zero, the shares of the heat are 48, 11, 19, 6, 7 and 8%, with 1% above 600. By branch, counted from the lowest at each wavevector, the first 6 carry 15, 14, 5, 2, 1 and 0%, and the other 102 together 62%.", "These are the 8 modes with the largest shares of the heat on this mesh of 147 wavevectors, each with its number of equivalent wavevectors, its frequency, speed and lifetime, and their joint share: branch 1 at q = (0, 1/7, 0), ×2, 13 cm⁻¹, 1.8 km/s, 20 ps, 2.9%; branch 2 at q = (1/7, 0, 0), ×2, 14 cm⁻¹, 1.9 km/s, 16 ps, 2.8%; branch 1 at q = (1/7, 1/7, 0), ×4, 20 cm⁻¹, 1.9 km/s, 7.9 ps, 2.3%; branch 2 at q = (0, 1/7, 0), ×2, 16 cm⁻¹, 2.2 km/s, 10 ps, 2.2%; branch 1 at q = (1/7, 0, 0), ×2, 14 cm⁻¹, 1.9 km/s, 13 ps, 2.1%; branch 3 at q = (1/7, 0, 0), ×2, 23 cm⁻¹, 2.6 km/s, 6.0 ps, 1.9%; branch 1 at q = (1/7, 0, −1/3), ×2, 18 cm⁻¹, 1.9 km/s, 8.2 ps, 1.8%; branch 1 at q = (1/7, 1/7, −1/3), ×4, 22 cm⁻¹, 1.6 km/s, 7.2 ps, 1.8%. The modes nearest Γ also stand for the longer waves that the mesh misses, so their shares, and those of the lowest frequencies, depend on the mesh. The four-phonon rates are sampled at random, so the lifetime and share of a mode that is scattered mostly that way can be far off.", "It would be 14% higher without four-phonon scattering, the same with one isotope of each element, and 1% lower by relaxation times, which treat every collision as resisting the flow. Tunnelling between modes gives 56% of it, or 0.46 W/(m K), which is left out of the shares of the heat above. Our own correction for the longest sound waves, which phono3py's mesh samples poorly, gives 4% of the conductivity. In grains of 100 nm, whose walls scatter every phonon, it is 0.79 W/(m K), or 98% as much. That includes 0.46 W/(m K) of tunnelling, which was calculated again with the walls' scattering added to the modes' widths. Of the heat in those grains, tunnelling aside, half is carried below 144 cm⁻¹ and nine tenths below 496, and the lowest three branches carry 31%. With tunnelling, the conductivity within such a grain is 0.68 W/(m K) along a, 0.92 along b and 0.90 along c. Tunnelling isn't calculated again for the mean values without four-phonon scattering and with one isotope of each element, but is held at 0.46 W/(m K).", "By the fitted force constants, the lowest optical mode at Γ is 30 cm⁻¹, moving the atoms mostly along a, with 81% of its kinetic energy on Cs and 11% on F; and the lowest mode of the waves that double the cell, at q = (0, 0, 1/2), is 23 cm⁻¹, with 57% of its kinetic energy on Cs, 25% on F and 14% on Cu. Under 40 cm⁻¹ the fit can be off by tens of cm⁻¹, and can hide a weak instability. A mode can be low because its atoms are heavy, so these shares needn't show which atom is held most loosely.", "At 300 K its phonons are strongly damped. Heat then also shifts their frequencies, which is left out, and can change the value by a third or more.", "A separate calculation of its harmonic spectrum, by frozen waves, found no imaginary mode at its own wavevectors.", "The remaining notes are on the crystal's structure and ground state.", "Without a U, the gap in r²SCAN of a compound with moments on an open d shell can be several times too narrow."]}, "run_times": {"this_property": ["Drawing of randomly displaced supercells: 4 s on 4 vCPUs (Intel Xeon).", "r²SCAN single point, 74 runs (spin-polarised): from 35 s (108 atoms, 4 k-points) to 7.9 min (180 atoms, 6 k-points) on 16 vCPUs (Intel Xeon), summing to 3.2 h.", "PBEsol+U single point, 3 runs (36 atoms, spin-polarised): from 22 s (18 k-points) to 64 s (72 k-points) on 16 vCPUs (Intel Xeon), summing to 1.9 min.", "PBEsol+U search for the lowest filling of the orbitals (36 atoms, 4 k-points, spin-polarised, light settings): 1.9 min on 4 vCPUs (Intel Xeon).", "PBEsol+U relaxation (36 atoms, 18 k-points, spin-polarised, 5 steps): 53 s on 16 vCPUs (Intel Xeon).", "PBEsol+U single point with band energies, 2 runs (36 atoms, 72 k-points, spin-polarised): 92 s (bands at 34 k-points) and 2.3 min (bands at 81 k-points) on 16 vCPUs (Intel Xeon).", "PBEsol+U DFPT permittivity and Born charges with their ground state (36 atoms, 18 k-points, further k-points of its own for the field's response, spin-polarised): 5.3 min on 16 vCPUs (Intel Xeon).", "phono3py and FourPhonon, phonon Boltzmann transport with three-phonon scattering and randomly sampled four-phonon processes, after a fit of force constants to given forces (36 atoms, 147 three-phonon q-points): 14 min on 16 vCPUs (AMD EPYC).", "Together these used 58 vCPU-hours."]}}